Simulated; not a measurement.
{"formula": "Ti6InSb", "space_group": "Amm2", "property": "orbital make-up of the electronic states", "method": {"name": "r²SCAN, with Löwdin's projections of the states", "program": "our DFT code", "known_error": "In our tests on 61 crystals, our DFT code and VASP agreed within 0.05 eV on a centre and 1 point on a share nine times in ten, but another choice of orbitals often changes a share by 10 to 60% of itself, and typically moves a centre by 0.1 eV, or by 0.3 for an early metal's d and 0.7 for a metal's p."}, "notes": ["Our DFT code projects the states on free atoms' orbitals, made orthogonal by Löwdin's method, and our own script averages over energy, so counts and shares are approximate.", "A shell's centre is the mean energy of the middle 80% of its filled states, over all its element's atoms, and its marks are the means around their 10% and 90% points. Its count includes its share of the bonds, so a formally empty shell has one too.", "Energies are from the Fermi level, and states are counted down to −17 eV. A shell may have gaps between its marks, so its centre is a mean and needn't be a level. Weight in a distant band can pull a mark far out, and the centre too.", "Densities of states are of both spins, and are converged to about 5%, except beside narrow peaks and in dips. Those at the Fermi level are averaged over about 0.1 eV, so beside a steep edge they take in its tail.", "The rest of the states lies in shells that aren't named, such as most elements' outer s, or in no orbital, as between the atoms. Most metals' empty p shells aren't projected on, so their neighbours' counts and shares take in part of that weight.", "These states are calculated without spin–orbit coupling, which would split In 5p and Sb 5p.", "The remaining notes are on the crystal's structure and ground state.", "r²SCAN can give a metal moments that are too large, or that the real one lacks, and can choose the wrong order."], "caution": "The crystal's structure or ground state is in some doubt; see the notes after the results.", "structure": {"cell": {"a": 4.734, "b": 6.137, "c": 9.894}, "sites": [["Ti", "2a", 0, 0, 0], ["Ti", "2b", 0.5, 0, 0.2786], ["Ti", "4d", 0, 0.24, 0.7331], ["Ti", "4e", 0.5, 0.2577, 0.0492], ["In", "2a", 0, 0, 0.473], ["Sb", "2b", 0.5, 0, 0.8069]], "relaxed_in": "r²SCAN", "starting_structure": "a calculated one from the Alexandria database"}, "values": {"filled_shells": {"Ti 3d": {"electrons_per_atom": 3.0, "centre_eV": -1.26, "lower_mark_eV": -3.5, "upper_mark_eV": -0.3}, "In 5s": {"electrons_per_atom": 1.2, "centre_eV": -6.41, "lower_mark_eV": -7.1, "upper_mark_eV": -3.9}, "In 5p": {"electrons_per_atom": 2.8, "centre_eV": -2.42, "lower_mark_eV": -4.8, "upper_mark_eV": -0.8}, "Sb 5s": {"electrons_per_atom": 1.5, "centre_eV": -10.67, "lower_mark_eV": -11.0, "upper_mark_eV": -7.7}, "Sb 5p": {"electrons_per_atom": 3.8, "centre_eV": -4.07, "lower_mark_eV": -5.4, "upper_mark_eV": -2.0}}, "states_at_the_fermi_level_per_eV_per_atom": 0.59, "mean_states_per_eV_per_atom_in_ranges_from_the_fermi_level": {"−1.5 to 0 eV": 1.04, "−0.3 to 0 eV": 0.82, "0 to 0.3 eV": 0.8, "0 to 1.5 eV": 1.01}, "shares_at_the_fermi_level_percent": {"Ti 3d": 90, "In 5p": 3, "Sb 5p": 1, "the rest": 6}, "states_at_the_fermi_level_per_eV_per_atom_of_its_element": {"Ti 3d": 0.7, "In 5s": 0.005, "In 5p": 0.13, "Sb 5s": 0.005, "Sb 5p": 0.059}}, "ground_state": {"method": "r²SCAN", "program": "our DFT code", "energy_above_hull_meV_per_atom": 4, "magnetic_order": "antiferromagnetic"}, "notes_on_the_results": {"notes": ["Within 1.5 eV of the Fermi level the density of states, per eV and atom and averaged over about 0.1 eV, is highest (1.56) at −0.75 eV. It stays above half of that from −1.13 to −0.12 eV. Within 1.5 eV of the Fermi level it is lowest (0.50) at −1.30 eV.", "The remaining notes are on the crystal's structure and ground state.", "Against the structure on which the magnetic orders were first compared, the lowest one's relaxation strains the crystal by up to 1.9% and shifts atoms by up to 0.08 Å."]}, "run_times": {"this_property": ["Our DFT code, r²SCAN single point with density of states (16 atoms, 192 k-points, 1,078-point k-mesh for the density of states, spin-polarised): 4.5 min on 16 vCPUs (AMD EPYC)."]}}